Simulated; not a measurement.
{"formula": "MnTe2", "space_group": "Pa-3", "property": "relaxed structure and ground state", "method": {"name": "rVV10", "program": "VASP 6.6.1", "in_general": "The crystal is relaxed with density functional theory in VASP, a plane-wave PAW code, using rVV10, a nonlocal van der Waals functional, with spin. DFT starts from a learned potential's guess (PET-MAD or PET-OMat) where that lies near the starting structure, and from the starting structure too where the guess goes far. A few collinear magnetic orders are tried wherever a moment survives, and the relaxation keeps the starting symmetry unless such an order lowers it. All this is at 0 K, for perfectly ordered crystals, without zero-point energy, spin–orbit coupling or a Hubbard U. VASP gives the energies, forces and stresses, and our own optimiser moves the atoms and the cell, with the stress corrected for the finite cutoff.", "caveats": ["This functional's exchange is a GGA's, which makes a magnetic insulator's gap far too narrow, or closes it. In our test rev-vdW-DF2 gave NiCl₂ 1.0 eV, where HSE06 gave 4.2.", "The ground state's runs didn't search the filling of the open d or f shell, so a state of lower energy, perhaps with a gap, may have been missed."]}, "notes": ["This functional's exchange is a GGA's, which makes a magnetic insulator's gap far too narrow, or closes it. In our test rev-vdW-DF2 gave NiCl₂ 1.0 eV, where HSE06 gave 4.2."], "caution": "Some of these results are doubtful; see the notes after them.", "structure": {"cell": {"a": 6.748}, "sites": [["Mn", "4a", 0, 0, 0], ["Te", "8c", 0.3638, 0.3638, 0.3638]], "relaxed_in": "rVV10", "starting_structure": "a measured one from the Crystallography Open Database", "before_relaxation": {"space_group": "Pa-3", "cell": {"a": 6.943}, "sites": [["Mn", "4a", 0, 0, 0], ["Te", "8c", 0.386, 0.386, 0.386]]}}, "values": {"volume_Å3_per_atom": 25.61, "density_g_per_cm3": 6.7, "formation_energy_eV_per_atom": -0.051, "band_gap_eV": 0.0, "magnetic_order": "ferromagnetic", "net_spin_moment_μB_per_formula_unit": 3.17, "largest_atomic_spin_moment_μB": 3.42}, "measured": ["Measured at an unlisted temperature: a = 6.943 Å (Elliott, Journal of the American Chemical Society, 1937; COD 1011352). Cells that old were often given in kX units, and so may be 0.2% too short. The relaxed volume is 8.2% smaller. In the measured cell, the relaxed fractional coordinates put every atom within 0.27 Å of its measured place. One Te atom's nearest neighbours in the measured crystal include Te at 2.74 Å, and in the relaxed one those two lie 3.18 Å apart."], "notes_on_the_results": {"notes": ["Relaxed MnTe₂: space group Pa-3, 12 atoms in the primitive cell, 25.61 Å³ per atom, 6.70 g/cm³", "Neighbours: Mn has 6 Te at 2.78 Å [MnTe₆ octahedron, angles 84 to 96°]. Te has 3 Mn at 2.78 Å and 1 Te at 3.18 Å.", "DFT ends in this structure both from the starting structure and from a learned potential's guess.", "Formation energy: −0.051 eV per atom, from antiferromagnetic γ-Mn (space group I4/mmm, not its usual form) and trigonal Te (space group P3_121).", "Magnetism: undecided, since the lowest states are too close to rank with confidence. One has opposed spins and no net moment, and the results here are for another, which is ferromagnetic, with a net moment of 3.17 μB per formula unit (μ₀M = 0.480 T). The moments within atomic spheres, whose radii are about 0.4 of each atom's shortest bond and so grow with it, are Mn 3.42, Te −0.14 μB.", "This is the lowest state found from 18 collinear starts. On one structure close to the final one, rougher runs with fewer k-points give the states these energies in meV per Mn, by the share of Mn–Mn pairs that are opposed: parallel, 0; 2/3 at 4.77 Å and 1/3 at 6.75 Å, +3.2; 2/3 at 4.77 Å and none at 6.75 Å, +18.3; 1/3 at 4.77 Å and 1/3 at 6.75 Å, +39. With each relaxed and with the full k-points, the best other state of short period (half at 4.77 Å and none at 6.75 Å) lies 5.7 meV per Mn higher. An order that turns over less often, as with two layers up and two down, or unevenly, as with one spin in four, lies closer to parallel spins, at +2.8 meV per Mn with the full k-points, but isn't counted as the best other state. The list leaves out further states, from +46 up.", "Band gap (rVV10): none, so it is a metal. The density of states at the Fermi level, averaged over about 0.1 eV, is 0.54 per eV per atom. Its spin polarisation is 19%, in favour of the majority spin."]}, "run_times": {"this_calculation": ["VASP, rVV10 single point, 25 runs (12 atoms): from 49 s (3×3×3 k-mesh, spin-polarised, light settings) to 7.9 min (256 k-points, spin-polarised) on 16 vCPUs, summing to 72 min.", "VASP, rVV10 single point, 16 runs (24 atoms, spin-polarised): from 4.8 min (54 k-points, light settings) to 16 min (128 k-points) on 32 vCPUs, summing to 2.1 h.", "The learned potential PET-OMat, finite-difference Hessian to precondition DFT's relaxation, 9 runs: from 7 s to 12 s (both of those: 12 atoms) on 4 vCPUs (AMD EPYC), summing to 96 s.", "VASP, rVV10 relaxation, 7 runs (12 atoms, spin-polarised): from 4.3 min (5×5×5 k-mesh, 4 steps) to 23 min (5×5×5 k-mesh, 7 steps) on 16 vCPUs, summing to 86 min.", "VASP, rVV10 relaxation, 2 runs (24 atoms, 48 k-points, spin-polarised): 22 min (4 steps) and 38 min (6 steps) on 32 vCPUs (AMD EPYC).", "VASP, rVV10 single point with band energies (12 atoms, 250 k-points, bands at 35 k-points, spin-polarised): 6.2 min on 16 vCPUs (Intel Xeon).", "Together these used 144 vCPU-hours."]}}